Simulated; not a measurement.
{"material": "amorphous Ti₀.₈La₀.₂O₁.₁₆N₀.₅ on 4H-SiC", "family": "amorphous insulators on GaN and silicon carbide", "design": {"channel": "4H-SiC", "host": "Ti", "guest": "La", "share": 0.2, "nitrogen": 0.3}, "what": "one cell of amorphous Ti₀.₈La₀.₂O₁.₁₆N₀.₅", "formula": "La8Ti32N20O46", "method": "Quenched from the melt with the learned potential PET-MAD, which also gave the vibrations, and relaxed with its cell in r²SCAN (our DFT code). The gap with vibrations is from one snapshot, so its difference from the gap at rest is noisy. A gap is at Γ. It passes over one filled level for every 20 anions, and up to as many empty ones that are spread over fewer than ten atoms. The optical permittivity is from r²SCAN in VASP.", "check_against_measurements": {"summary": "Barriers for holes were compared with 18 photoemission values from three groups, mostly of simple oxides on GaN. A change of insulator within one group's values was 0.63 eV off, against 1.03 eV for predicting no change, but among the metal oxides alone it was hardly better than predicting no change. Barriers for electrons failed the same check (1.6 eV off, no better than no change), and oxynitrides, the interface's own dipole and the other properties are unchecked.", "properties": {"barrier for holes": {"bar": "missed, with an error in a change of 0.63 eV, where 0.5 was allowed and predicting no change gives 1.03", "least_change_taken_as_resolved": "0.65 eV"}}, "failed": {"barrier for electrons": "an error in a change of 1.63 eV, against a bar of 0.50 and 1.60 for predicting no change"}}, "known_limit": "Against 12 measured cases on GaN and SiC, ten of this method's conduction edges were within about 0.8 eV, as often high as low. MgO's was about 3 eV too low, and that of an oxide of Al and Ti 1.5 eV too high. So a change in the barrier for electrons between insulators was no better than predicting none.", "caveats": ["By our own rule, a cell is partly crystallised if its cations' strongest Bragg peak is over half a perfect crystal's. Glassy ones have 0.15 to 0.4 of it, and some lie between.", "The hybrid's gaps of these glasses can miss those of real films by about 2 eV either way. Silica's is 9.9 eV against a measured 8.9 (Afanas'ev and Stesmans, 2000), and MgO's barriers on GaN are 2.3 eV for holes and 0.1 for electrons, against a measured 1.2 and 2.8 (Supardan and colleagues, 2019)."], "quench_ps": 14.1, "partly_crystallised": false, "gap_ev": {"r2scan": 2.587, "hse06": 3.548, "dielectric_dependent_pbe0": 3.75, "dielectric_dependent_pbe0_with_vibrations": 3.742}, "cations": {"La": {"anions_around": 7.25, "median_bond_angstrom": 2.527}, "Ti": {"anions_around": 5.031, "median_bond_angstrom": 1.924}}, "largest_force_left_ev_angstrom": 0.056, "structure_from_learned_potential": {"lattice_angstrom": [[11.361, 0.0, 0.0], [0.0, 11.361, 0.0], [0.0, 0.0, 11.361]], "sites_fractional": [["O", 0.0079, 0.3042, 0.1402], ["Ti", 0.336, 0.8022, 0.1811], ["O", 0.364, 0.2582, 0.5368], ["O", 0.0547, 0.1582, 0.4519], ["La", 0.7797, 0.8144, 0.5248], ["La", 0.5164, 0.0842, 0.4578], ["Ti", 0.4403, 0.5778, 0.7009], ["Ti", 0.7419, 0.607, 0.2762], ["Ti", 0.3092, 0.0826, 0.257], ["Ti", 0.1025, 0.8251, 0.6145], ["O", 0.0377, 0.8269, 0.2472], ["N", 0.4841, 0.3177, 0.8547], ["O", 0.432, 0.767, 0.0638], ["O", 0.7505, 0.5348, 0.9036], ["O", 0.2554, 0.4176, 0.162], ["O", 0.5276, 0.9299, 0.7867], ["O", 0.638, 0.677, 0.1622], ["Ti", 0.0356, 0.759, 0.8998], ["O", 0.6236, 0.9076, 0.4162], ["O", 0.3527, 0.531, 0.9909], ["O", 0.8419, 0.5128, 0.1134], ["N", 0.6053, 0.9219, 0.1634], ["O", 0.7138, 0.1763, 0.1922], ["Ti", 0.7328, 0.205, 0.6106], ["O", 0.7291, 0.8375, 0.7314], ["N", 0.4221, 0.788, 0.323], ["O", 0.5731, 0.6182, 0.7933], ["O", 0.895, 0.2202, 0.5842], ["N", 0.4655, 0.1364, 0.2492], ["N", 0.7227, 0.3404, 0.7178], ["N", 0.4172, 0.7167, 0.6024], ["O", 0.7984, 0.7892, 0.2443], ["Ti", 0.901, 0.5738, 0.9687], ["Ti", 0.7191, 0.8337, 0.0932], ["Ti", 0.5801, 0.0911, 0.141], ["Ti", 0.9457, 0.5971, 0.6613], ["O", 0.2339, 0.887, 0.696], ["N", 0.0269, 0.9654, 0.6117], ["O", 0.3063, 0.052, 0.4089], ["Ti", 0.7252, 0.6941, 0.806], ["O", 0.9699, 0.0785, 0.2194], ["Ti", 0.0306, 0.2045, 0.2911], ["Ti", 0.0103, 0.3312, 0.521], ["O", 0.1598, 0.396, 0.9483], ["N", 0.4974, 0.4612, 0.6081], ["O", 0.5941, 0.1462, 0.7075], ["O", 0.3925, 0.7647, 0.842], ["Ti", 0.6839, 0.9995, 0.7452], ["La", 0.3047, 0.3739, 0.368], ["O", 0.0975, 0.8931, 0.9565], ["Ti", 0.9155, 0.9156, 0.2433], ["Ti", 0.8147, 0.3852, 0.8356], ["La", 0.6897, 0.4801, 0.5341], ["N", 0.8736, 0.7262, 0.9232], ["O", 0.7433, 0.2995, 0.9565], ["Ti", 0.0665, 0.3685, 0.8101], ["Ti", 0.1811, 0.2734, 0.0914], ["O", 0.9317, 0.4685, 0.5623], ["Ti", 0.2008, 0.0002, 0.0122], ["N", 0.8948, 0.3092, 0.3387], ["N", 0.3217, 0.4535, 0.7525], ["Ti", 0.1988, 0.5462, 0.085], ["Ti", 0.6272, 0.2243, 0.8632], ["O", 0.1115, 0.3869, 0.4074], ["N", 0.2645, 0.9511, 0.1563], ["N", 0.7907, 0.6292, 0.6661], ["Ti", 0.4733, 0.8643, 0.9264], ["Ti", 0.4133, 0.3306, 0.681], ["O", 0.9842, 0.7143, 0.5398], ["O", 0.2365, 0.6736, 0.1734], ["La", 0.8872, 0.1424, 0.0228], ["O", 0.2849, 0.5768, 0.4111], ["O", 0.7611, 0.079, 0.855], ["Ti", 0.3991, 0.1511, 0.9018], ["La", 0.5515, 0.5866, 0.0038], ["Ti", 0.7327, 0.2867, 0.3163], ["La", 0.2266, 0.0948, 0.5991], ["Ti", 0.9262, 0.0588, 0.5275], ["Ti", 0.3423, 0.717, 0.4552], ["N", 0.5533, 0.1196, 0.9751], ["N", 0.1986, 0.2091, 0.2454], ["N", 0.669, 0.2545, 0.4668], ["O", 0.3415, 0.9884, 0.9246], ["Ti", 0.335, 0.393, 0.9073], ["O", 0.107, 0.1308, 0.0126], ["N", 0.7643, 0.0322, 0.5995], ["Ti", 0.3942, 0.8581, 0.6905], ["N", 0.9612, 0.4958, 0.8134], ["N", 0.6661, 0.669, 0.4023], ["O", 0.0751, 0.6282, 0.9841], ["O", 0.0577, 0.7213, 0.7445], ["La", 0.0801, 0.6571, 0.3531], ["O", 0.8881, 0.9581, 0.4028], ["O", 0.9506, 0.273, 0.8545], ["O", 0.0671, 0.5265, 0.1891], ["O", 0.6869, 0.4438, 0.2979], ["Ti", 0.588, 0.8019, 0.3059], ["O", 0.8429, 0.9404, 0.0837], ["O", 0.1997, 0.7925, 0.4781], ["Ti", 0.9371, 0.441, 0.2236], ["O", 0.4134, 0.9854, 0.5985], ["O", 0.103, 0.3184, 0.6562], ["O", 0.6329, 0.783, 0.9499], ["O", 0.8929, 0.5631, 0.3344], ["O", 0.3193, 0.1915, 0.7597], ["N", 0.3183, 0.2335, 0.0093]]}, "structure_after_r2scan": {"lattice_angstrom": [[11.545, 0.134, -0.09], [0.134, 11.291, -0.027], [-0.09, -0.027, 11.317]], "sites_fractional": [["O", 0.0133, 0.3024, 0.1412], ["Ti", 0.3354, 0.7989, 0.1792], ["O", 0.3677, 0.2538, 0.5366], ["O", 0.055, 0.1546, 0.4535], ["La", 0.7818, 0.8169, 0.5224], ["La", 0.5143, 0.0903, 0.4653], ["Ti", 0.4431, 0.5781, 0.695], ["Ti", 0.7423, 0.6078, 0.2766], ["Ti", 0.3105, 0.0781, 0.2606], ["Ti", 0.1054, 0.8233, 0.6161], ["O", 0.0336, 0.8236, 0.2407], ["N", 0.4832, 0.317, 0.8532], ["O", 0.4334, 0.7669, 0.0641], ["O", 0.7519, 0.5384, 0.9033], ["O", 0.2523, 0.4149, 0.1643], ["O", 0.5274, 0.9374, 0.7914], ["O", 0.6425, 0.6749, 0.1578], ["Ti", 0.035, 0.7585, 0.8964], ["O", 0.6173, 0.9098, 0.4194], ["O", 0.3501, 0.5264, 0.9938], ["O", 0.8502, 0.5076, 0.1075], ["N", 0.6014, 0.9216, 0.1634], ["O", 0.7119, 0.1761, 0.1951], ["Ti", 0.7364, 0.2067, 0.6117], ["O", 0.7178, 0.8372, 0.7246], ["N", 0.4209, 0.7854, 0.3225], ["O", 0.5775, 0.6164, 0.7836], ["O", 0.8952, 0.22, 0.5834], ["N", 0.4635, 0.1354, 0.2532], ["N", 0.7251, 0.3437, 0.7176], ["N", 0.414, 0.7195, 0.6005], ["O", 0.7975, 0.7898, 0.2476], ["Ti", 0.9029, 0.5746, 0.9642], ["Ti", 0.7162, 0.8328, 0.0971], ["Ti", 0.5793, 0.093, 0.1469], ["Ti", 0.9469, 0.597, 0.6599], ["O", 0.2357, 0.8882, 0.6976], ["N", 0.0278, 0.9644, 0.6174], ["O", 0.3064, 0.0482, 0.4121], ["Ti", 0.7272, 0.6954, 0.8036], ["O", 0.9715, 0.0763, 0.2184], ["Ti", 0.0332, 0.2014, 0.2916], ["Ti", 0.0079, 0.3294, 0.5195], ["O", 0.1596, 0.3941, 0.9427], ["N", 0.4961, 0.4586, 0.6006], ["O", 0.5971, 0.1499, 0.7056], ["O", 0.4032, 0.7656, 0.8433], ["Ti", 0.6838, 0.0012, 0.7434], ["La", 0.3003, 0.3725, 0.3706], ["O", 0.0994, 0.8918, 0.9514], ["Ti", 0.9133, 0.9147, 0.2428], ["Ti", 0.8112, 0.3833, 0.8407], ["La", 0.6873, 0.4848, 0.5366], ["N", 0.874, 0.7286, 0.912], ["O", 0.7393, 0.2967, 0.9592], ["Ti", 0.06, 0.3611, 0.8118], ["Ti", 0.1812, 0.2707, 0.0925], ["O", 0.9307, 0.4688, 0.5602], ["Ti", 0.2022, 0.9974, 0.0085], ["N", 0.8977, 0.3076, 0.3375], ["N", 0.3282, 0.4605, 0.7485], ["Ti", 0.1968, 0.5457, 0.0863], ["Ti", 0.6239, 0.2223, 0.8684], ["O", 0.107, 0.3837, 0.4072], ["N", 0.2638, 0.9499, 0.155], ["N", 0.7948, 0.6329, 0.6637], ["Ti", 0.4788, 0.8705, 0.9287], ["Ti", 0.4172, 0.3323, 0.6806], ["O", 0.9862, 0.7142, 0.5405], ["O", 0.2366, 0.6724, 0.1743], ["La", 0.8879, 0.1388, 0.0242], ["O", 0.282, 0.5782, 0.411], ["O", 0.7579, 0.0749, 0.859], ["Ti", 0.3978, 0.1541, 0.9029], ["La", 0.5453, 0.5923, 0.9946], ["Ti", 0.7373, 0.287, 0.3177], ["La", 0.2268, 0.0956, 0.6016], ["Ti", 0.9287, 0.0577, 0.5295], ["Ti", 0.338, 0.7197, 0.4537], ["N", 0.5523, 0.1214, 0.9802], ["N", 0.199, 0.2047, 0.2462], ["N", 0.6736, 0.2569, 0.4673], ["O", 0.3428, 0.9922, 0.9254], ["Ti", 0.3302, 0.3942, 0.903], ["O", 0.1103, 0.1305, 0.0102], ["N", 0.7689, 0.0333, 0.6017], ["Ti", 0.3937, 0.8595, 0.694], ["N", 0.9583, 0.4919, 0.8146], ["N", 0.6649, 0.6716, 0.4014], ["O", 0.0727, 0.6278, 0.9829], ["O", 0.0656, 0.7149, 0.7442], ["La", 0.0793, 0.6585, 0.3531], ["O", 0.8895, 0.9577, 0.4041], ["O", 0.9457, 0.268, 0.8579], ["O", 0.0682, 0.5267, 0.1886], ["O", 0.6931, 0.4457, 0.3007], ["Ti", 0.5835, 0.8035, 0.3088], ["O", 0.837, 0.9402, 0.0864], ["O", 0.196, 0.7956, 0.4756], ["Ti", 0.9411, 0.4411, 0.2236], ["O", 0.4128, 0.9881, 0.6039], ["O", 0.0997, 0.3141, 0.6575], ["O", 0.6334, 0.785, 0.949], ["O", 0.8942, 0.5648, 0.3315], ["O", 0.3152, 0.2011, 0.7622], ["N", 0.3199, 0.239, 0.0101]]}, "run_times": ["r²SCAN and HSE06 on the channel's crystal in our DFT code (8 atoms): 8 s on 16 vCPUs (Intel Xeon).", "melt, quench and vibrations of the glass with PET-MAD, 6 runs (106 atoms): 1,909 to 2,407 s each on 4 vCPUs (AMD EPYC).", "r²SCAN relaxation of the glass in our DFT code, 6 runs (106 atoms): 235 to 516 s each on 16 vCPUs (Intel Xeon).", "levels of the glass in our DFT code, once with HSE06 and twice with dielectric-dependent PBE0, 6 runs (106 atoms): 473 to 537 s each on 16 vCPUs (Intel Xeon).", "melt and quench of the insulator on the channel with PET-MAD, 10 runs (274 atoms): 665 to 1,667 s each on 16 vCPUs (AMD EPYC, Intel Xeon).", "r²SCAN relaxation of the stack in our DFT code, 10 runs (370 atoms): 268 to 507 s each on 16 vCPUs (Intel Xeon)."]}